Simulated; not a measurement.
{"material": "amorphous Ge₂₉Te₇₁", "nominal_atomic_percent": {"Ge": 29.0, "Te": 71.0}, "how_its_cells_were_made": "A learned potential (a NEP) cooled 6 melts of about 100 atoms (starting temperature 1200 K) at 0.7 K/ps, under 0.3 GPa, and another, PET-MAD, annealed them. VASP, in r²SCAN+rVV10 without spin, then relaxed each glass's atoms and volume at 0 K. The melts were cooled under a load, which was chosen to bring six trial glasses near their measured densities. So fast a quench leaves more disorder than a real glass has, and the composition may really crystallise or unmix.", "cell": "Number 3 of 6. One cell's values scatter about the glass's.", "atoms_in_the_cell": {"Ge": 29, "Te": 71}, "structure": {"method": "A learned potential's quench, last relaxed in r²SCAN+rVV10 by our DFT code.", "cubic_cell_side_angstrom": 15.158, "positions_angstrom": {"Ge": [[0.28, 13.0, 0.11], [9.75, 2.29, 5.96], [5.72, 5.65, 2.25], [13.91, 8.71, 4.39], [0.73, 2.14, 10.31], [9.82, 6.77, 13.11], [3.8, 12.5, 7.74], [7.62, 0.29, 0.08], [7.19, 4.78, 5.7], [0.8, 8.31, 7.34], [2.03, 5.05, 0.44], [12.33, 7.2, 5.77], [8.6, 5.06, 14.47], [4.06, 2.64, 4.11], [1.38, 7.18, 14.26], [9.7, 10.78, 12.1], [11.37, 12.1, 4.25], [13.84, 14.53, 12.49], [4.75, 11.5, 9.76], [6.59, 12.23, 14.55], [6.94, 1.87, 13.4], [13.46, 5.22, 11.79], [10.8, 11.68, 8.38], [8.71, 5.39, 7.6], [1.64, 7.41, 10.81], [9.44, 0.42, 1.9], [1.84, 5.43, 9.32], [1.7, 14.77, 2.93], [6.09, 15.01, 10.0]], "Te": [[8.34, 13.72, 13.33], [14.76, 13.9, 4.22], [14.6, 7.57, 12.29], [9.27, 10.32, 4.54], [4.25, 15.06, 8.14], [5.34, 3.07, 1.88], [11.3, 0.26, 5.44], [7.12, 12.55, 10.05], [1.62, 3.56, 12.45], [0.92, 9.26, 0.65], [1.2, 12.6, 7.55], [1.59, 3.44, 3.74], [5.06, 10.41, 13.48], [9.01, 3.9, 4.04], [0.28, 10.97, 13.65], [13.54, 7.73, 8.04], [12.45, 0.38, 8.53], [12.32, 4.29, 2.63], [14.46, 5.71, 1.24], [8.46, 11.42, 7.11], [1.56, 9.65, 9.47], [10.13, 3.01, 14.71], [13.15, 1.49, 11.11], [7.56, 6.07, 9.81], [14.3, 12.55, 10.89], [4.99, 12.4, 3.65], [7.77, 1.72, 9.36], [3.7, 7.03, 1.36], [11.45, 10.47, 14.14], [3.57, 0.09, 4.66], [1.27, 1.77, 1.52], [6.19, 4.37, 13.7], [11.73, 7.71, 14.63], [7.71, 8.72, 8.74], [3.5, 3.66, 10.16], [4.89, 8.99, 9.02], [0.94, 9.95, 5.31], [8.49, 13.14, 2.84], [4.91, 0.76, 12.13], [11.8, 13.87, 13.97], [6.09, 6.84, 4.59], [10.46, 14.0, 9.65], [10.47, 3.54, 8.13], [13.92, 1.25, 5.09], [3.41, 12.0, 11.93], [3.45, 7.48, 12.64], [4.75, 10.82, 5.97], [9.78, 7.61, 6.67], [10.71, 8.28, 2.82], [8.15, 8.64, 12.6], [2.21, 12.46, 1.8], [9.17, 2.09, 12.05], [5.65, 10.01, 2.3], [13.13, 4.7, 5.17], [8.14, 6.37, 1.52], [0.45, 6.98, 3.39], [8.0, 0.44, 6.6], [14.52, 4.36, 9.41], [5.37, 14.16, 0.67], [1.44, 13.94, 9.99], [11.01, 5.66, 11.02], [14.01, 3.62, 13.76], [12.72, 10.19, 2.53], [5.15, 3.28, 6.41], [8.0, 10.56, 0.95], [7.42, 0.4, 3.73], [12.69, 11.58, 6.64], [2.38, 6.27, 6.93], [0.94, 15.02, 13.73], [11.28, 9.82, 10.12], [13.19, 13.82, 1.29]]}}, "density": {"method": "The volume that VASP's r²SCAN+rVV10 gave after the learned potential's quench.", "known_error": "It was about 4% under the measured density in 32 chalcogenide glasses and films.", "g_per_cm3": 5.32}, "thermal_conductivity": {"method": "Calculated by the harmonic theory of Allen and Feldman, in r²SCAN+rVV10 without spin, by our plane-wave PAW DFT code. That relaxed the cell's atoms again at its volume, to 0.003 eV/Å, and found its force constants by perturbation theory, at 300 eV and Γ. They were interpolated to 4×4×4 wavevectors. The long-ranged forces of the Born charges are left out in this cell, where the filled and empty levels at that k-point, which may be a defect's, lie within 0.5 eV, and the levels there are smeared by 0.05 eV. A mode's diffusivity sums its couplings to the others by the heat flux, and we gave that sum's delta function a Gaussian's standard deviation of 0.28 meV, which is four spacings of the lower half of the modes. The modes have Bose–Einstein statistics, and the structure is frozen at every temperature. Anharmonicity, the long free paths of sound waves, any electrons' heat and a film's interfaces are left out. In this cell, the few modes under 5 cm⁻¹ are counted as carrying no heat, since the interpolation doesn't give them reliably. We do that in any cell where they would carry over a tenth of it.", "known_error": "It usually reads low, and it failed its check on changes. For about 35 chalcogenide glasses and films at room temperature, it gave a median of about 0.75 of the measured value, and 0.6 to 1.15 for eight in ten. Most bulk selenides read about 0.7, as did Ge₂Sb₂Te₅, the best-measured film, while one laboratory's films and two Te-rich glasses mostly read high. It followed the changes among bulk Ge–Ga–Se glasses, but among like tellurides it did worse than assuming none. Other temperatures are unchecked, and many such glasses soften or crystallise below 600 K.", "cautions": ["Some of these results are doubtful; see the notes after them."], "at_300_k_w_per_m_k": 0.123, "along_x_y_and_z_at_300_k_w_per_m_k": null, "by_temperature_w_per_m_k": {"100 K": 0.117, "150 K": 0.121, "200 K": 0.122, "250 K": 0.123, "300 K": 0.123, "400 K": 0.124, "500 K": 0.124, "600 K": 0.124}, "notes_on_the_results": {"cautions": ["In this cell, some interpolated modes away from Γ are imaginary, and are left out.", "With the modes under 5 cm⁻¹ left in, halving or doubling the Gaussian changes the value at 300 K by 26% in this cell. Without them its effect is untested."]}}, "run_times": ["r²SCAN+rVV10 relaxation, perturbation theory and Allen–Feldman sums in our DFT code (100 atoms): 3,078 s on 16 vCPUs (AMD EPYC)."]}